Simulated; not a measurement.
{"formula": "MnGa2", "space_group": "P4/mmm", "property": "magnetic ground state among collinear orders", "method": {"name": "r²SCAN", "program": "dft", "known_error": "On metals of V to Ni other than oxides and halides in our tests, it told rightly whether a magnet has a net moment or is an antiferromagnet in 82 of 96, made strong magnets' net moments 14% too large on average, and gave moments to 13 of 22 that have no magnetic order. Its competing phases and elements may have used one too. Put on one zero, their energies agreed within 0.13 meV per atom in nine of ten, but about one magnetic run in fifty ended in another state."}, "notes": ["The moments are spins alone, and a site's is that within a sphere whose radius is about 0.4 of its atom's shortest bond.", "r²SCAN can give a metal moments that are too large, or that the real one lacks, and can choose the wrong order."], "caution": "Some of these results are doubtful; see the notes after them.", "values": {"magnetic_order": "antiferromagnetic", "kind_of_order_is_decided_in_this_method": true, "net_moment_μB_per_formula_unit": 0.0, "site_moments_μB": {"Mn": [2.53, -2.53]}, "list_of_orders": [{"order": "the ground state's order (spins opposed in none of the Mn–Mn pairs at 2.62 Å and all at 4.31 Å)", "energy_meV_per_magnetic_atom": -27}, {"order": "spins opposed in none of the Mn–Mn pairs at 2.62 Å and 3/4 at 4.31 Å", "energy_meV_per_magnetic_atom": -23}, {"order": "spins opposed in none of the Mn–Mn pairs at 2.62 Å and half at 4.31 Å", "energy_meV_per_magnetic_atom": -4.5}, {"order": "parallel spins", "energy_meV_per_magnetic_atom": 0}, {"order": "spins opposed in all of the Mn–Mn pairs at 2.62 Å and half at 4.31 Å", "energy_meV_per_magnetic_atom": 272}]}, "structure": {"cell": {"a": 4.315, "c": 2.627}, "sites": [["Mn", "1a", 0, 0, 0], ["Ga", "2e", 0, 0.5, 0.5]], "relaxed_in": "r²SCAN", "starting_structure": "a calculated one from the Alexandria database"}, "ground_state": {"method": "r²SCAN", "program": "dft", "energy_above_hull_meV_per_atom": 19}, "notes_on_the_results": {"notes": ["By their coarse meshes of k-points, the list's energies can be several meV off.", "Spins are parallel out to 2.63 Å, and opposed in all of the Mn–Mn pairs at 4.31 Å and in all at 5.05 Å. The spins form alternating (110) layers, 3.1 Å apart.", "This is the lowest state found from 14 collinear starts. The list's distances and energies, per Mn, are from rougher runs with fewer k-points, on the structure relaxed from parallel spins. With the two compared states relaxed and with the full k-points, this state lies 30 meV per Mn below parallel spins. The list leaves out further states, from +68 up."]}}